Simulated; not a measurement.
{"formula": "Na2MnSnSe4", "space_group": "I-4", "property": "refractive index and optical absorption", "method": {"name": "r²SCAN+rVV10 by independent particles, moved to HSE06's gap, without excitons, local fields, phonons or spin–orbit coupling", "program": "dft", "known_error": "We have no test on magnets, and in our tests on 54 other crystals with direct gaps over 1.2 eV, it missed the refractive index measured below the gap by 3% on average."}, "notes": ["In a magnet one shift for all transitions is crude, and those within an ion's own shell, which colour many such crystals, are missing.", "The onsets share the error of HSE06's gap. In our tests on eight chalcogenides of divalent manganese, HSE06 missed the measured gap by 0.3 eV on average, and was about 1 eV too narrow in the one oxide.", "The remaining notes are on the crystal's structure and ground state.", "Without a U, the gap in r²SCAN+rVV10 of a compound with moments on an open d shell can be several times too narrow.", "r²SCAN+rVV10 can choose the wrong magnetic order, or give one to a crystal that really has none."], "values": {"refractive_index_at_long_wavelengths": 2.29, "electronic_permittivity": 5.24, "refractive_index_at_589_nm": 2.53, "refractive_index_at_589_nm_by_polarisation": {"across c": 2.54, "along c": 2.49}, "birefringence_at_long_wavelengths": 0.098, "birefringence_at_589_nm": 0.048, "abbe_number": null, "onset_of_direct_absorption_at_1_per_μm_eV": 2.28, "onset_above_band_gap_eV": 0.07, "onset_of_direct_absorption_at_10_per_μm_eV": 2.62, "direct_absorption_at_589_nm_per_μm": 0, "efficiency_of_an_ideal_solar_cell_0.5_μm_thick_by_direct_absorption_percent": 16.0}, "structure": {"cell": {"a": 6.863, "c": 9.539}, "sites": [["Na", "2a", 0, 0, 0], ["Na", "2c", 0, 0.5, 0.25], ["Mn", "2b", 0, 0, 0.5], ["Sn", "2d", 0, 0.5, 0.75], ["Se", "8g", 0.2059, 0.258, 0.6144]], "relaxed_in": "r²SCAN+rVV10", "starting_structure": "a calculated one from the Open Quantum Materials Database"}, "ground_state": {"method": "r²SCAN+rVV10", "program": "dft", "energy_above_hull_meV_per_atom": 36, "magnetic_order": "antiferromagnetic"}, "notes_on_the_results": {"notes": ["Every transition is moved up by 0.66 eV, which makes the least direct gap 2.21 eV, as in HSE06. That is also its band gap.", "The transition across r²SCAN+rVV10's least direct gap is allowed: its Kane energy 2|p|²/m is 1.01 eV, as a mean over polarisations (0.00 across c and 3.0 along c).", "Some polarisation reaches 1 per μm at 2.22 eV, and at 2.53 eV all of them do, a spread of 0.31 eV. By axis, it is first reached at 2.53 eV across c and 2.22 eV along c.", "Up to 9 eV, the mean ε₂, smoothed by 0.1 eV, has peaks of 2.1 at 2.8 eV, 4.5 at 3.9 eV, 6.0 at 4.9 eV and 7.2 at 6.5 eV.", "The mean index rises by 0.4120 from 656 to 486 nm, for an Abbe number of 3.7, which doesn't count, since the crystal absorbs at or near those wavelengths.", "Sunlight (AM1.5G) offers 10.4 mA/cm² above the band gap of 2.21 eV, of which a film 500 nm thick on a mirror, with no reflection at its front, absorbs 9.1. With only the radiative loss of a perfect absorber with that gap, a film's efficiency would be 16.0%."]}, "run_times": {"this_property": ["HSE06 single point with band energies (16 atoms, 3×3×3 k-mesh, bands at 6 k-points, spin-polarised): 69 s on 16 vCPUs (Intel Xeon).", "r²SCAN+rVV10 single point with independent-particle optics (16 atoms, 96 k-points, 48-point k-mesh for the optics, 201 bands, k·p interpolation between the k-points, spin-polarised): 72 s on 16 vCPUs (Intel Xeon).", "r²SCAN+rVV10 single point with independent-particle optics (16 atoms, 96 k-points, 1 k-point for the optics, 40 empty bands, spin-polarised): 51 s on 16 vCPUs (Intel Xeon).", "Together these used 51 vCPU-minutes."]}}